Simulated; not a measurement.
{"formula": "Sc5Zr4", "space_group": "I4/mmm", "property": "orbital make-up of the electronic states", "method": {"name": "r²SCAN, with Löwdin's projections of the states", "program": "our DFT code", "known_error": "In our tests on 61 crystals, our DFT code and VASP agreed within 0.05 eV on a centre and 1 point on a share nine times in ten, but another choice of orbitals often changes a share by 10 to 60% of itself, and typically moves a centre by 0.1 eV, or by 0.3 for an early metal's d and 0.7 for a metal's p."}, "notes": ["Our DFT code projects the states on free atoms' orbitals, made orthogonal by Löwdin's method, and our own script averages over energy, so counts and shares are approximate.", "A shell's centre is the mean energy of the middle 80% of its filled states, over all its element's atoms, and its marks are the means around their 10% and 90% points. Its count includes its share of the bonds, so a formally empty shell has one too.", "Energies are from the Fermi level, and states are counted down to −17 eV. A shell may have gaps between its marks, so its centre is a mean and needn't be a level. Weight in a distant band can pull a mark far out, and the centre too.", "Densities of states are of both spins, and are converged to about 5%, except beside narrow peaks and in dips. Those at the Fermi level are averaged over about 0.1 eV, so beside a steep edge they take in its tail.", "The rest of the states lies in shells that aren't named, such as most elements' outer s, or in no orbital, as between the atoms. Most metals' empty p shells aren't projected on, so their neighbours' counts and shares take in part of that weight.", "The d shell of Sc is wide enough to take in part of the neighbours' states, so its weight in the filled states and at the Fermi level can be too high."], "caution": "The crystal's structure or ground state is in some doubt; see the notes after the results.", "structure": {"cell": {"a": 9.75, "c": 4.538}, "sites": [["Sc", "2a", 0, 0, 0], ["Sc", "8i", 0.3266, 0, 0], ["Zr", "8h", 0.3324, 0.3324, 0]], "relaxed_in": "r²SCAN", "starting_structure": "a calculated one from the Alexandria database"}, "values": {"filled_shells": {"Sc 3d": {"electrons_per_atom": 1.8, "centre_eV": -1.07, "lower_mark_eV": -2.2, "upper_mark_eV": -0.3}, "Zr 4d": {"electrons_per_atom": 3.3, "centre_eV": -1.13, "lower_mark_eV": -2.3, "upper_mark_eV": -0.3}}, "states_at_the_fermi_level_per_eV_per_atom": 1.18, "mean_states_per_eV_per_atom_in_ranges_from_the_fermi_level": {"−1.5 to 0 eV": 1.27, "−0.3 to 0 eV": 1.0, "0 to 0.3 eV": 1.32, "0 to 1.5 eV": 1.45}, "shares_at_the_fermi_level_percent": {"Zr 4d": 43, "Sc 3d": 39, "the rest": 18}, "states_at_the_fermi_level_per_eV_per_atom_of_its_element": {"Sc 3d": 0.83, "Zr 4d": 1.15}}, "ground_state": {"method": "r²SCAN", "program": "our DFT code", "energy_above_hull_meV_per_atom": 67, "magnetic_order": "antiferromagnetic"}, "notes_on_the_results": {"notes": ["Within 1.5 eV of the Fermi level the density of states, per eV and atom and averaged over about 0.1 eV, is highest (1.65) at −0.60 eV. Within 1.5 eV of the Fermi level it is lowest (0.87) at −1.45 eV.", "The remaining notes are on the crystal's structure and ground state.", "Only some starts reach its moments, and DFT often gives such a metal moments that the real one lacks, so this one's may not be real."]}, "run_times": {"this_property": ["Our DFT code, r²SCAN single point with density of states (18 atoms, 128 k-points, 735-point k-mesh for the density of states, spin-polarised): 65 s on 16 vCPUs (AMD EPYC)."]}}